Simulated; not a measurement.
{"film": "amorphous In–Ga oxide (In:Ga = 3:1)", "defect": "one added H", "method": "Plane-wave PAW DFT in VASP 6.6.1, with the potentials In_d, Ga_d_GW, Zn, O and H, at 450 eV, in a periodic amorphous cell of about 72 metal atoms, made self-consistent at the one k-point (¼, ¼, ¼). Each run begins with a rough one in PBEsol, which in a charged cell gives a BRMIX warning, as it starts from neutral atoms. Every run is a single point at a structure that r²SCAN relaxed in our DFT code, in a cell that a learned potential had quenched. A defect's structure is a minimum from a search about one site. It needn't be the lowest there, nor its charge the stable one. The cell has one defect for about 100 O, and a uniform background cancels any charge. Its O are matched to the perfect film's by the least movement, which also names any vacant site, and a distance from the defect is from the nearest of that site and its H. r²SCAN and LAK are meta-GGAs, and HSE06 is a screened hybrid. A shift is a core electron's binding energy, as XPS sees it, less its element's mean in the perfect cell. An initial-state shift has no hole, and is that of the depth of r²SCAN's 1s level, for the metals too. A shift with the hole comes from the cost in total energy of taking an electron from one atom's O 1s, In 3d, Ga 2p or Zn 2p shell and out of the cell, while the valence electrons relax, without spin, and the atoms and the other core electrons are held. That cost less the 1s level's depth is set against its mean over eight O, or two atoms of that metal, drawn at random from the perfect cell, and the difference is added to the initial-state shift. A defect's cell is aligned with the perfect one on the levels of the half of the atoms that lie furthest from the defect. The atoms described are any hydroxyl's O, the nearest metal to any H on metal and, where electrons are trapped, the nearby metal or pair of metals whose spheres gain most s electrons in r²SCAN. Beside an H, those must also match the metals that hold the electrons in our DFT code. If that leaves no O or no metal, the most changed one is added, which is that within 4 Å whose 1s level the defect moves most, up or down. In, Ga and Zn count as bonded to O within 2.65, 2.35 and 2.5 Å, and to H within 2.45, 2.2 and 2.25, and H to O within 1.3.", "film's_making": "The film is modelled by 8 cubic, periodic and stoichiometric cells of 180 atoms, with no surface and no hydrogen of their own. A learned potential cooled each from a melt, at 10 K/ps from 1,900 to 700 K, at no pressure. r²SCAN relaxed the cells to zero pressure, though a cube keeps a shear stress of about 1 GPa, and aged them: it put a vacancy (neutral, and +2) or a proton at each O, or a hydride beside each metal atom, relaxed, undid that and relaxed again, and kept any form that was over 0.04 eV lower with no O–O or metal–metal bond. A wider search can still find lower ones. A sputtered or ALD film isn't made so, and its structure may differ.", "known_errors": "An initial-state shift can have the wrong sign beside a defect: in our first 450 or so defects, r²SCAN's hole added 0.4 to 1.0 eV at a hydroxyl, and took 0.3 to 1.0 eV from a metal with trapped electrons, 0.2 ± 0.1 from a hydride's metal and 0.1 ± 0.2 from an O beside a vacancy. Beside a charged defect that was alone, with no free carriers, the shifts would be roughly 0.2 eV higher for each positive charge and lower for each negative one, which can be 100% of them, and that isn't added. The few drawn atoms leave the zero of the shifts with a hole unsure by about 0.04 eV, or 8% of a shift of 0.5 eV. In five defects' cells, a cutoff of 600 eV or four k-points moved r²SCAN's shifts by at most 0.01 eV, or 2% of their mean size. Between gases, such shifts were within about 5% of those of PySCF with all electrons, though each metal had only two or three gases. No larger cell was tried, and no second code has repeated a film.", "lab_check": "Against hydroxyls' measured O 1s shifts in eight crystalline hydroxides and oxyhydroxides, r²SCAN's were 14% (0.16 eV) off on average, mostly too small, which passes our bar of 25%. LAK's and HSE06's were 12% off. In amorphous InGaZnO₄, ZnGa₂O₄ and ZnAl₂O₄, seven separations of O 1s from a metal's line, less the same in that metal's own oxide, were 92% (0.23 eV) off in r²SCAN, which misses that bar, though the sources themselves scatter by 0.1 to 0.3 eV. The shifts of metal–metal bonds in GaSe and InSe had the right sign and were 33% too small, but are too few for a test. No shift at a vacancy or a hydride was checked.", "series": "XPS shifts: added H atoms in amorphous In–Ga oxide (In:Ga = 3:1)", "cell": {"name": "cell 3, site 103", "atoms_with_no_defect": "In54 Ga18 O108", "side_Å": 13.35, "film's_density_g/cm³": 6.51}, "charge": "−1", "hydrogen_is": "a hydroxyl", "atoms_within_4_Å_of_the_defect_or_described_below,_by_their_numbers_in_this_cell,_xyz_in_Å": "H 180: 0.00 0.00 0.00; O 128: -0.36 -0.81 -0.40; O 153: 1.01 1.68 -0.46; In 45: 0.36 -2.32 0.95; O 103: -0.52 1.41 2.10; O 114: 1.21 -0.79 2.20; In 5: -2.50 -0.23 -0.89; In 12: 1.35 0.48 -2.31; In 10: 1.47 1.56 1.70; In 51: -1.57 2.27 0.41; O 92: 2.67 -0.55 -1.06; O 137: 0.70 -1.33 -3.06; O 167: -1.24 -2.16 2.34; In 14: -0.55 -0.57 3.51; O 122: -2.20 0.45 -2.95; O 73: -2.34 -2.18 -1.90; O 135: 0.23 1.99 -3.26; Ga 54: 2.30 3.00 -0.67; O 91: -0.49 -3.83 -0.27; O 107: 3.43 0.87 1.60; O 127: -3.64 -0.94 1.14; Ga 65: -1.53 2.22 -2.93", "about_this_form": ["In r²SCAN this form's highest filled level lies over the conduction edge or within 0.3 eV of it, so in a larger cell the band may take its electrons.", "Its H is bonded as at charge +1, and metals nearby trap the two further electrons. Except in Ga-rich films with no In, such forms nearly always lie over their site's form at +1 in HSE06, even with the Fermi level at the conduction edge."], "atoms": [{"line": "O 1s of atom 128", "is": "a hydroxyl's O", "neighbours_(and_how_many_O_each_metal_has)": "In at 2.15 Å (6 O), In at 2.27 Å (5 O); H at 0.967 Å", "from_the_defect_Å": 0.97, "in_the_perfect_film": "In at 2.11 Å (6 O), In at 2.13 Å (5 O), In at 2.19 Å (5 O)", "moved_from_there_Å": 0.56, "initial-state_shift_in_r²SCAN_eV": 0.1, "of_which_the_change_from_the_perfect_film_eV": 0.4, "shift_with_the_hole_eV": {"r²SCAN": 0.57, "LAK": 0.67, "HSE06": 0.46}}, {"line": "In 3d of atom 5", "is": "a metal with a share of the trapped electrons", "neighbours": "O at 2.19, 2.20, 2.27, 2.42 and 2.44 Å; nearest metal In at 2.97 Å", "from_the_defect_Å": 2.66, "in_the_perfect_film": "O at 2.11, 2.18, 2.20, 2.22, 2.24 and 2.34 Å; nearest metal Ga at 3.01 Å", "moved_from_there_Å": 0.34, "s_electrons_gained_in_r²SCAN": 0.14, "initial-state_shift_in_r²SCAN_eV": 0.24, "of_which_the_change_from_the_perfect_film_eV": -0.01, "shift_with_the_hole_eV": {"r²SCAN": -0.58, "LAK": -0.61, "HSE06": -0.68}}, {"line": "In 3d of atom 51", "is": "a metal with a share of the trapped electrons", "neighbours": "O at 2.15, 2.18, 2.19 and 2.20 Å; nearest metal In at 2.97 Å", "from_the_defect_Å": 2.79, "in_the_perfect_film": "O at 2.07, 2.07, 2.12, 2.28 and 2.34 Å; nearest metal In at 3.18 Å", "moved_from_there_Å": 0.34, "s_electrons_gained_in_r²SCAN": 0.08, "initial-state_shift_in_r²SCAN_eV": 0.1, "of_which_the_change_from_the_perfect_film_eV": -0.14, "shift_with_the_hole_eV": {"r²SCAN": -0.61, "LAK": -0.68, "HSE06": -0.71}}], "other_atoms_within_4_Å": {"columns": "the atom (and its neighbours), its distance from the defect in Å, its initial-state shift in r²SCAN, and the change in that from the perfect film, in eV", "rows": ["O 153 (In2Ga, was In3Ga) 2.02 0.02 -0.21", "In 45 (6 O, was 5 O) 2.54 -0.17 -0.30", "O 103 (In4) 2.58 -0.06 0.10", "O 114 (In4) 2.63 -0.19 -0.04", "In 12 (5 O) 2.72 -0.03 0.24", "In 10 (6 O) 2.74 0.26 0.12", "O 92 (In2Ga) 2.92 -0.08 -0.18", "O 137 (In3) 3.41 -0.33 0.15", "O 167 (In2Ga) 3.41 -0.41 -0.11", "In 14 (6 O) 3.60 -0.06 -0.01", "O 122 (In2Ga, was In3Ga) 3.71 -0.16 0.00", "O 73 (In3Ga) 3.72 0.26 0.00", "O 135 (In2Ga) 3.82 -0.08 -0.01", "Ga 54 (4 O) 3.84 0.00 -0.03", "O 91 (In3Ga) 3.87 -0.48 -0.05", "O 107 (In3) 3.89 -0.07 0.04", "O 127 (In2Ga2) 3.93 0.43 -0.31", "Ga 65 (4 O) 3.98 -0.27 -0.03"]}, "initial-state_shifts_in_r²SCAN_of_the_cell's_107_O_other_than_a_hydroxyl's": {"mean_change_from_the_perfect_film_of_the_12_within_4_Å_eV": -0.05, "greatest_eV": {"here": 0.79, "at_the_same_sites_in_the_perfect_film": 0.73}, "number_over_+0.8_eV": {"here": 0, "at_the_same_sites_in_the_perfect_film": 0}}, "rough_addition_to_the_shifts_beside_the_defect_if_it_were_alone,_with_no_background_or_free_carriers,_as_a_point_charge_in_the_film's_calculated_static_permittivity_eV": -0.17, "mean_seconds_for_one_hole_on_16_vCPUs,_with_the_last_two_starting_from_r²SCAN's_orbitals": {"the start in PBEsol": 283, "r²SCAN": 484, "LAK": 653, "HSE06": 2824}, "run_times": ["r²SCAN ground state, with core levels and field gradients, in VASP, 2 runs (180 to 181 atoms): 660 to 881 s each on 16 vCPUs (AMD EPYC, Intel Xeon).", "single points with a core hole in r²SCAN, then LAK, then HSE06, in VASP, 3 runs (181 atoms): 4,149 to 4,332 s each on 16 vCPUs (AMD EPYC, Intel Xeon).", "LAK ground state, with core levels and field gradients, in VASP (181 atoms): 475 s on 16 vCPUs (AMD EPYC).", "HSE06 ground state, with core levels and field gradients, in VASP (181 atoms): 3,410 s on 16 vCPUs (AMD EPYC)."]}